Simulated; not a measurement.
{"formula": "MgZnGe", "space_group": "Pnma", "property": "electric field gradients and quadrupole couplings", "method": {"name": "r²SCAN", "program": "dft", "known_error": "In our tests on 74 crystals, 83 quadrupole couplings of various elements lay typically 10% from the measured ones, and within 25% four times in five, though small ones can be far off."}, "notes": ["The gradients are for atoms at rest. Vzz is the tensor's principal value of largest size. A coupling is the size of eQVzz/h, for the isotope's tabulated quadrupole moment Q (Stone, IAEA, INDC(NDS)-0833, 2021)."], "caution": "Some of these results are doubtful; see the notes after them.", "values": {"sites": {"Mg": {"Vzz_1e21_V_per_m2": -0.41, "asymmetry": 0.41, "isotope": "25Mg", "quadrupole_coupling_size_MHz": 1.96, "highest_NQR_line_MHz": 0.572}, "Zn": {"Vzz_1e21_V_per_m2": -1.33, "asymmetry": 0.37, "Vzz_axis": "along c", "isotope": "67Zn", "quadrupole_coupling_size_MHz": 3.91, "highest_NQR_line_MHz": 1.14}, "Ge": {"Vzz_1e21_V_per_m2": 4.64, "asymmetry": 0.89, "isotope": "73Ge", "quadrupole_coupling_size_MHz": 22.0, "highest_NQR_line_MHz": 3.42}}}, "structure": {"cell": {"a": 6.913, "b": 4.058, "c": 7.538}, "sites": [["Mg", "4c", 0.0351, 0.25, 0.1711], ["Zn", "4c", 0.1307, 0.25, 0.5548], ["Ge", "4c", 0.2536, 0.25, 0.8716]], "relaxed_in": "r²SCAN", "starting_structure": "a calculated one from the Alexandria database"}, "ground_state": {"method": "r²SCAN", "program": "dft", "energy_above_hull_meV_per_atom": 35, "magnetic_order": "none"}, "notes_on_the_results": {"notes": ["At Mg and Ge, a coarser mesh of k-points may change the gradient by up to a quarter, or by 0.04 × 10²¹ V/m² where it is small.", "Where the asymmetry is near 1, Vzz's sign and axis say little."]}, "run_times": {"this_property": ["r²SCAN single point with electric field gradients, 2 runs (12 atoms): 10 s (450 k-points) and 16 s (910 k-points) on 16 vCPUs (AMD EPYC)."]}}